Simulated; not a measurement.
{"formula": "RbBiCuBr6", "space_group": "P1", "property": "relaxed structure and formation energy", "method": {"name": "r²SCAN+U+rVV10 (U = 3 eV on Cu)", "program": "dft", "known_error": "On oxides, oxysalts and halides of mono- and divalent Cu in our tests, each left out of the fit of its elements' energies, it missed measured formation enthalpies by 0.02 eV per atom on average. Its competing phases and elements may have used any of our builds. Put on one zero, their energies agreed within 0.13 meV per atom in nine of ten, but about one magnetic run in fifty ended in another state."}, "notes": ["A learned potential took the relaxation's first steps, and DFT finished it. No distortion of lower symmetry was looked for, except any that an order of spins or orbitals brings, so the crystal may be unstable against one.", "The values with spin–orbit coupling rest on a further run, with no atom moved and the spins started along c. All the others leave it out. In our tests on four compounds of Pb, formation energies lay 0.12 eV per atom below measured enthalpies on average without the coupling, and 0.03 below with it.", "The hull is built from a list of measured and predicted phases of these elements, in the same method. Most of those were relaxed by a learned potential and then loosely by DFT, which in a few left the potential's cell as it was.", "The energies of the metals with a U, and of O₂, F₂ and Cl₂, each have a shift that is fitted to measured formation enthalpies.", "A label such as Br1 counts that element's sites, in the structure's order.", "Our list of phases has no other structure of this formula, so none was compared.", "Its gap is called direct or indirect in the zone of the magnetic cell, which is twice as large as the crystal's primitive cell and folds its bands.", "In our tests on five chlorides and bromides, the gap in r²SCAN with a U was up to 1.5 eV too narrow.", "r²SCAN+U+rVV10 can choose the wrong magnetic order, or give one to a crystal that really has none.", "Where Cu is beyond divalent, the gap and the moments can be false: r²SCAN with a U gave both to LaCuO₃, whose films are paramagnetic metals (Wang et al., arXiv:2504.07369, 2025)."], "caution": "Some of these results are doubtful; see the notes after them.", "values": {"formation_energy_eV_per_atom": -0.926, "energy_above_hull_meV_per_atom": 56, "band_gap_eV": 0.9, "gap_is_direct": true, "least_direct_gap_eV": 0.9, "density_g_per_cm3": 4.46, "volume_Å3_per_atom": 34.65, "magnetic_order": "antiferromagnetic", "kind_of_order_is_decided_in_this_method": false, "net_moment_μB_per_formula_unit": 0.0, "formation_energy_with_spin_orbit_eV_per_atom": -0.884, "band_gap_with_spin_orbit_eV": 0.82, "dimensions_of_bonding": 3, "is_polar": true, "nearest_neighbours_Å": {"Cu–Br": 2.43, "Bi–Br": 2.74, "Rb–Br": 3.36}, "neighbours": {"Rb": "8 Br at 3.36 to 4.19 Å [2 more Br at 4.93 to 4.94 Å]", "Bi": "6 Br at 2.74 to 2.96 Å [BiBr₆ octahedron, angles 75 to 111°]", "Cu": "5 Br at 2.43 to 2.70 Å", "Br1": "1 Cu at 2.70 Å, 1 Bi at 2.85 Å (Cu–Br–Bi 92°) and 2 Rb at 3.49 and 4.19 Å", "Br2, Br4, Br5 and Br6": "1 Cu at 2.43 to 2.47 Å, 1 Bi at 2.87 to 2.96 Å (Cu–Br–Bi 95 to 114°) and 1 Rb at 3.36 to 3.39 Å", "Br3": "1 Bi at 2.74 Å and 2 Rb at 3.56 and 3.93 Å"}, "shortest_distances_of_other_pairs_Å": {"Bi–Cu": 3.99}, "lowest_mixture_of_other_formulas": [{"formula": "Rb3Bi2Br9", "space_group": "P2_1/c", "share_of_atoms": 0.518, "formation_energy_eV_per_atom": -1.372, "structure_is_from": "the Materials Project"}, {"formula": "CuBr2", "space_group": "C2/m", "share_of_atoms": 0.333, "formation_energy_eV_per_atom": -0.451, "structure_is_from": "the Materials Project"}, {"formula": "BiBr3", "space_group": "C2/m", "share_of_atoms": 0.148, "formation_energy_eV_per_atom": -0.814, "structure_is_from": "the Materials Project"}], "energy_above_that_mixture_meV_per_atom": 56}, "structure": {"cell": {"a": 6.851, "b": 6.868, "c": 7.23, "alpha": 93.6, "beta": 96.95, "gamma": 111.6}, "sites": [["Rb", "1a", 0, 0, 0], ["Bi", "1a", 0.3858, 0.6528, 0.5077], ["Cu", "1a", 0.7604, 0.3291, 0.4524], ["Br", "1a", 0.0189, 0.5796, 0.2376], ["Br", "1a", 0.0709, 0.3114, 0.6505], ["Br", "1a", 0.4286, 0.9599, 0.7884], ["Br", "1a", 0.4631, 0.3506, 0.245], ["Br", "1a", 0.6654, -0.0368, 0.3117], ["Br", "1a", 0.7131, 0.5482, 0.714]], "relaxed_in": "r²SCAN+U+rVV10 (U = 3 eV on Cu)", "before_relaxation": {"source": "a calculated one from the Alexandria database", "space_group": "P1", "cell": {"a": 7.013, "b": 7.174, "c": 7.642, "alpha": 92.47, "beta": 95.27, "gamma": 114.18}, "sites": [["Rb", "1a", 0, 0, 0], ["Bi", "1a", 0.3677, 0.6715, 0.5127], ["Cu", "1a", 0.724, 0.3396, 0.4809], ["Br", "1a", 0.017, 0.6248, 0.2734], ["Br", "1a", 0.0365, 0.3437, 0.6655], ["Br", "1a", 0.4176, 0.9589, 0.7863], ["Br", "1a", 0.4407, 0.3631, 0.2814], ["Br", "1a", 0.658, 0.0035, 0.3273], ["Br", "1a", 0.6792, 0.5605, 0.715]]}}, "notes_on_the_results": {"notes": ["The lowest orders that were compared lie within 1 meV per magnetic atom of each other, so in this method the crystal would order only below about 10 K, if at all, unless other pairs of spins couple more strongly.", "Through its 6 Br, Bi shares edges with 2 Cu, and a corner with 1 Cu. Through its 5 Br, Cu shares edges with 2 Bi, and a corner with 1 Bi. That count leaves out Rb.", "The formation energy is relative to bcc Rb, rhombohedral Bi, Cu's fitted energy and solid Br₂.", "The magnetic order is undecided, since the lowest states are too close to rank with confidence.", "The gap depends on the order: in r²SCAN+U+rVV10 and on the same k-points, another state, with a net moment of 1.0 μB per formula unit, has a gap that is 0.10 eV narrower.", "Occupations of the d shells' natural orbitals, out of 1 for each spin, with U = 3 eV on Cu: Cu, majority 1.00 × 5 and minority 1.00 × 4, 0.55.", "The electrons with a U may settle in several states, and this is the lowest that a search found in this cell.", "Spin–orbit coupling changes the gap by at most a third, and on average narrows the direct gaps by under a third of the least one, so the bands are taken not to be inverted by it."]}, "run_times": {"relaxation_and_ground_state": ["The learned potential PET-MAD, first guess at the structure, which DFT may not use (9 atoms): 10 s on 4 vCPUs (AMD EPYC).", "r²SCAN+U+rVV10 single point, 20 runs (spin-polarised): from 10 s (9 atoms, 36 k-points) to 59 s (18 atoms, 72 k-points) on 16 vCPUs (Intel Xeon), summing to 7.4 min.", "r²SCAN+U+rVV10 single point (9 atoms, 48 k-points, light settings): 34 s on 4 vCPUs (Intel Xeon).", "r²SCAN+U+rVV10 search for the lowest filling of the orbitals, 2 runs (spin-polarised, light settings): 25 s (9 atoms, 8 k-points) and 60 s (18 atoms, 4 k-points) on 4 vCPUs (Intel Xeon).", "r²SCAN+U+rVV10 relaxation (9 atoms, 64 k-points, spin-polarised, 12 steps): 90 s on 16 vCPUs (Intel Xeon).", "r²SCAN+U+rVV10 single point with band energies, 4 runs (18 atoms, spin-polarised): from 20 s (24 k-points, bands at 12 k-points) to 3.5 min (72 k-points, bands at 144 k-points) on 16 vCPUs (Intel Xeon), summing to 6.0 min.", "r²SCAN+U+rVV10+SOC single point with band energies, 2 runs (18 atoms, 24 k-points): 58 s (bands at 12 k-points) and 64 s (with a search for the band edges over many further k-points) on 16 vCPUs (Intel Xeon).", "Together these used 4.7 vCPU-hours."]}}